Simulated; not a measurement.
{"formula": "KWTeO6", "space_group": "P-31c", "property": "relaxed structure and formation energy", "method": {"name": "r²SCAN", "program": "our DFT code", "known_error": "On oxides and halides in our tests, it missed measured formation enthalpies by 0.07 eV per atom and volumes by 1% on average. Its competing phases and elements may have used any of our builds. Put on one zero, their energies agreed within 0.13 meV per atom in nine of ten, but about one magnetic run in fifty ended in another state."}, "notes": ["A learned potential took the relaxation's first steps, and DFT finished it. No distortion of lower symmetry was looked for, except any that an order of spins or orbitals brings, so the crystal may be unstable against one.", "The values with spin–orbit coupling rest on a further run, with no atom moved. All the others leave it out. In our tests on six compounds, our DFT code and VASP differed by 0.01 eV per atom on average in the coupling's effect on the formation energy.", "The hull is built from a list of measured and predicted phases of these elements, in the same method. Most of those were relaxed by a learned potential and then loosely by DFT, which in a few left the potential's cell as it was.", "In our tests the cohesive energies of 22 transition metals missed by 0.4 eV per atom on average, and a compound carries its elements' errors in proportion.", "The states at the Fermi level are averaged over about 0.1 eV.", "The formation energy is relative to bcc K, bcc W, trigonal Te and O₂ molecules.", "Our list of phases has no other structure of this formula, so none was compared."], "structure": {"cell": {"a": 5.352, "c": 11.631}, "sites": [["K", "2b", 0, 0, 0], ["W", "2c", "1/3", "2/3", 0.25], ["Te", "2d", "2/3", "1/3", 0.25], ["O", "12i", -0.0089, 0.3999, 0.6541]], "relaxed_in": "r²SCAN", "before_relaxation": {"source": "a calculated one from the Alexandria database", "space_group": "P-31c", "cell": {"a": 5.391, "c": 11.94}, "sites": [["K", "2b", 0, 0, 0], ["W", "2c", "1/3", "2/3", 0.25], ["Te", "2d", "2/3", "1/3", 0.25], ["O", "12i", 0.0065, 0.4015, 0.6564]]}}, "values": {"formation_energy_eV_per_atom": -1.747, "energy_above_hull_meV_per_atom": 117, "cohesive_energy_eV_per_atom": 4.87, "band_gap_eV": 0.0, "states_at_fermi_level_per_eV_per_atom": 0.18, "unenhanced_sommerfeld_coefficient_mJ_per_K2_per_mol_of_atoms": 0.42, "density_g_per_cm3": 5.14, "volume_Å3_per_atom": 16.03, "magnetic_order": "none", "formation_energy_with_spin_orbit_eV_per_atom": -1.733, "band_gap_with_spin_orbit_eV": 0.0, "states_at_fermi_level_with_spin_orbit_per_eV_per_atom": 0.18, "dimensions_of_bonding": 3, "is_polar": false, "nearest_neighbours_Å": {"W–O": 1.94, "Te–O": 2.01, "K–O": 2.81}, "neighbours": {"K": "6 O at 2.81 Å [KO₆ octahedron, angles 84 to 96°]", "W": "6 O at 1.94 Å [WO₆ octahedron, angles 78 to 104°]", "Te": "6 O at 2.01 Å", "O": "1 W at 1.94 Å, 1 Te at 2.01 Å (W–O–Te 103°) and 1 K at 2.81 Å"}, "lowest_mixture_of_other_formulas": [{"formula": "K2W3O9(TeO3)", "space_group": "Pnma", "share_of_atoms": 0.667, "formation_energy_eV_per_atom": -2.164, "structure_is_from": "the Materials Project"}, {"formula": "KTe2O6", "space_group": "C2/m", "share_of_atoms": 0.333, "formation_energy_eV_per_atom": -1.263, "structure_is_from": "the Materials Project"}], "energy_above_that_mixture_meV_per_atom": 117}, "notes_on_the_results": {"notes": ["Through its 6 O, W shares edges with 3 Te. Through its 6 O, Te shares edges with 3 W. That count leaves out K.", "No lower state came from starting with parallel or opposed spins.", "Its electrons could fill whole bands, but these overlap the next by at least 1.94 eV."]}, "run_times": {"relaxation_and_ground_state": ["The learned potential PET-MAD, first guess at the structure, which DFT may not use (18 atoms): 12 s on 4 vCPUs (AMD EPYC).", "Our DFT code, r²SCAN single point, 7 runs (18 atoms): from 15 s (108 k-points, light settings) to 42 s (108 k-points, spin-polarised, light settings) on 4 vCPUs (Intel Xeon), summing to 2.6 min.", "Our DFT code, r²SCAN single point, 4 runs: from 6 s (18 atoms, 405 k-points) to 18 s (36 atoms, 54 k-points, spin-polarised, light settings) on 16 vCPUs, summing to 52 s.", "Our DFT code, r²SCAN relaxation (18 atoms, 196 k-points, 8 steps): 14 s on 16 vCPUs (Intel Xeon).", "Our DFT code, r²SCAN single point with band energies (18 atoms, 256 k-points, bands at 100 k-points): 17 s on 16 vCPUs (Intel Xeon).", "Our DFT code, r²SCAN single point with density of states (18 atoms, 75 k-points, 600-point k-mesh for the density of states): 14 s on 16 vCPUs (Intel Xeon).", "Our DFT code, r²SCAN+SOC single point with density of states (18 atoms, 75 k-points, 600-point k-mesh for the density of states): 39 s on 16 vCPUs (Intel Xeon).", "Together these used 47 vCPU-minutes."]}}